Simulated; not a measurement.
{"formula": "LuN", "space_group": "Fm-3m", "property": "the gap and the moments in HISS, a hybrid with two range separations", "method": {"name": "a middle-range hybrid, starting from the crystal as relaxed in r²SCAN", "program": "dft", "run_in": "HISS", "in_general": "HISS has exact exchange only at middle range (Lucero et al., 2012). Spin–orbit coupling and zero-point motion are left out. Allowing for those, in our tests it usually beat HSE06 in main-group semiconductors above 1.5 eV (tetrahedral ones mostly within 0.3), copper and silver halides, and wide-gap ionic crystals, though there it stays too narrow. Narrower gaps were too wide, and transition-metal oxides' by up to 3 eV. The DFT code gives the levels and the moments, and our own scripts find the band edges among them.", "caveats": ["The authors of HISS fitted its three parameters partly to the band gaps of a small set of solids, and this crystal may have been among them."]}, "notes": ["The DFT code calculated the crystal as relaxed in r²SCAN, with no atom moved, in HISS, which has exact exchange only at middle range, on PBE: at most 36%, where two electrons are 0.8 Å apart, and none where they meet or are far apart."], "values": {"band_gap_by_HISS_in_eV": 1.34, "excess_of_the_least_direct_gap_over_the_band_gap_by_HISS_in_eV": 0.79}, "structure": {"cell": {"a": 4.737}, "sites": [["Lu", "4a", 0, 0, 0], ["N", "4b", 0.5, 0.5, 0.5]], "relaxed_in": "r²SCAN", "starting_structure": "a measured one from the Crystallography Open Database"}, "notes_on_the_results": {"notes": ["Band gap (HISS): 1.34 eV, indirect, from Γ to X. The least direct gap is 2.13 eV, at X. r²SCAN's own gap is 0.20 eV, and its least direct gap is 0.89 eV."]}, "run_times": {"this_calculation": ["HISS single point (2 atoms, 8×8×8 k-mesh): 7 s on 16 vCPUs (Intel Xeon).", "HISS single point with band energies (2 atoms, 8×8×8 k-mesh, bands at 3 k-points): 17 s on 16 vCPUs (AMD EPYC).", "Together these used 6.4 vCPU-minutes."]}}